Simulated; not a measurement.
{"formula": "Ni6AlSi", "space_group": "P4/mmm", "property": "optical response and colour of a metal", "method": {"name": "r²SCAN", "program": "dft", "known_error": "In our tests on 21 metals, its reflectance near 633 nm missed the measured one by 4 percentage points in the median, but by 19 to 28 in copper, TiN and AuAl₂, and in an earlier test by 38 in VN."}, "notes": ["The spectrum is that of independent particles, without local fields or spin–orbit coupling. The free electrons' damping isn't calculated, but taken as 0.1 eV. The transitions between bands are smeared by 0.1 eV, and their lifetimes, which would smooth peaks and dips, are left out.", "A reflectance is a flat surface's at normal incidence, and the colour is that of its mirror reflection in daylight. They and ε are means over polarisations. The film is free-standing and has that mean ε, and the sunlight is AM1.5G. The sphere is far smaller than the wavelength, and a value for a range is a mean over photon energy.", "The lowest plasmon is taken as the first energy at which ε₁ rises through zero with an ε₂ under 2, or under 5 if that zero is sharp. The strongest peak of energy loss can lie far higher. Over 8 eV ε₁ often grazes zero, so the plasmon can be many eV wide, and another zero could have counted. Its energy hasn't been tested against measurement."], "caution": "The crystal's structure or ground state is in some doubt; see the notes after the results.", "values": {"unscreened_plasma_energy_of_free_electrons_eV": 4.52, "least_unscreened_plasma_energy_over_polarisations_eV": 3.74, "polarisation_of_plasmon_and_onset": "along c", "lowest_plasmon_eV": 19.44, "interband_onset_eV": null, "reflectance_percent": {"450 nm": 56, "550 nm": 61, "633 nm": 64, "650 nm": 65}, "permittivity_at_633_nm": {"ε1": -9.6, "ε2": 20}, "interband_ε2": {"0.5 eV": 51, "0.75 eV": 43, "1 eV": 47, "1.25 eV": 38, "1.5 eV": 31, "2 eV": 19, "3 eV": 8.7, "5 eV": 7.9}, "plasmonic_quality_−ε1/ε2_at_633_nm": 0.48, "colour_CIELAB": {"L*": 83, "a*": 0, "b*": 5, "C*": 5}, "sunlight_absorbed_by_an_opaque_piece_percent": 36, "daylight_through_a_10_nm_film_percent": 26, "width_of_hyperbolic_range_eV": 0.0, "absorption_of_a_small_sphere_in_water_um2_per_um3": {"400 to 700 nm": 20, "700 to 1350 nm": 4.1}, "mean_interband_ε2_from_800_to_2500_nm": 42}, "structure": {"cell": {"a": 3.612, "c": 6.577}, "sites": [["Ni", "1a", 0, 0, 0], ["Ni", "1d", 0.5, 0.5, 0.5], ["Ni", "4i", 0, 0.5, 0.2408], ["Al", "1b", 0, 0, 0.5], ["Si", "1c", 0.5, 0.5, 0]], "relaxed_in": "r²SCAN", "starting_structure": "a calculated one from the Open Quantum Materials Database"}, "ground_state": {"method": "r²SCAN", "program": "dft", "energy_above_hull_meV_per_atom": 42, "magnetic_order": "none"}, "notes_on_the_results": {"notes": ["The free electrons' plasma energy is 4.52 eV (3.7 across c and 5.8 along c). The plasmon is given for light polarised along c, where the crystal conducts best. That polarisation's ε₁ first rises through zero at 3.76 eV, but with an ε₂ of 5.8 that is too damped to count as a plasmon. The lowest zero that is sharp, or has little loss, is the plasmon at 19.44 eV.", "Up to 8 eV, the mean ε₂ of the transitions between bands has a local peak of 8.7 at 5.8 eV. For light polarised along c, the ε₂ of the transitions between bands is already over 1 at 0.3 eV, the lowest energy that is looked at, so no onset is given. A clear window, in which it stays under 1 just above the plasmon, is looked for only where the plasmon lies under 5 eV.", "Between 0.5 and 5 eV, a small sphere of it in water absorbs with its most prominent peak at 3.64 eV, where its cross-section for each volume is 54 μm² per μm³ and ε is −0.82 + 5.8i. The sphere's plasmon needs ε₁ near −3.5 and a small ε₂.", "From 0.63 eV to 1.04 eV, ε₁ is negative for one polarisation and positive for another, and that is the widest of several such stretches. But to count as hyperbolic it has to be larger in size than ε₂ in both, and no such range is 0.05 eV wide. Within that stretch it comes nearest at 0.84 eV, where ε is 10 + 54i across c and −31 + 37i along c.", "The remaining notes are on the crystal's structure and ground state.", "The crystal's relaxation moved far from the starting structure.", "Another structure of this formula, one from the Materials Project in space group P4/mmm too but with its atoms arranged differently, lies 42 meV per atom below the crystal."]}, "run_times": {"this_property": ["r²SCAN single point with independent-particle optics (8 atoms, 720 k-points, 180-point k-mesh for the optics, 120 bands, k·p interpolation between the k-points): 87 s on 4 vCPUs (AMD EPYC)."]}}